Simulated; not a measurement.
{"material": "amorphous Al₅₆Ca₄₄ oxynitride with 14% N", "family": "silicate glasses and oxynitrides", "design": {"base": "Al", "second": "Ca", "second_percent": 44, "third": null, "third_percent": 0, "fourth": null, "fourth_percent": 0, "nitrogen": 14}, "nominal_atomic_percent": {"Al": 25.5, "Ca": 20.03, "N": 7.63, "O": 46.84}, "method": "One cell of this glass, which learned potentials quenched from the melt and DFT then relaxed. One cell's values scatter about the glass's. Springs kept the hot anions from pairing. So fast a quench leaves more disorder than a real glass has, and the composition may really crystallise or unmix. VASP then calculated the cells in r²SCAN+rVV10 at one k-point, without spin. A cell counts as relaxed if no force is over 0.15 eV/Å. A learned potential proposes how the ions follow a strain or a field, and directions in which it slides are pinned. That can leave one cell's modulus a fifth too high. The moduli are Voigt's averages, an upper bound. Neighbours are counted within 1.32 times the cation's usual distance to its three nearest anions, and their means are over the cations. The mean bond length averages each kind of bond's median. The formation energy is from the elements' crystals and molecules, whose runs had their own cutoff and k-meshes, with no correction. The electrons' responses are plain r²SCAN's. The spectrum is of independent electrons on a finer mesh, with the empty bands raised by HSE06's shift. Tauc's line is fitted where α is 30,000 to 200,000 per cm, and no gap is given where it ends well below the cells' lowest transitions. The index is at 633 nm, from ε∞ in a finite field, with that spectrum's dispersion.", "check_against_measurements": {"summary": "Against measurements on dense films and bulk glasses of oxides and oxynitrides, this method's mean error, and its root-mean-square error in a change, were: density 1% low and 5% (45 cases); Young's modulus 18% low and 21% (29 cases); index 1% high and 3% (34 cases); dielectric constant κ 3% low and 37% (76 cases); Tauc gap 13% low and 23% (31 cases, and 1 with no value). Over amorphous materials of all sorts, they were 1% high and 2% for 50 bond lengths, and 1% high and 13% for 53 coordination numbers. No formation energy or thermal conductivity was compared.", "properties": {"density": {"bar": "met", "least_change_taken_as_resolved": "12%"}, "Young's modulus": {"bar": "missed, with an error in a change of 21% (23% among films), against a bar of 11% and 64% for predicting no change", "least_change_taken_as_resolved": "26%"}, "refractive index": {"bar": "missed, with an error in a change of 4.1% among films, against a bar of 3.5% and 19% for predicting no change", "least_change_taken_as_resolved": "7%"}, "dielectric constant κ": {"bar": "missed, with an error in a change of 37% (45% among films), against a bar of 15% and 90% for predicting no change", "least_change_taken_as_resolved": "57%"}, "Tauc gap": {"bar": "missed, with an error in a change of 23%, against a bar of 9% and 39% for predicting no change", "least_change_taken_as_resolved": "26%"}, "mean bond length": {"bar": "missed, with an error in a change of 2.7% among films, against a bar of 2% and 22% for predicting no change", "least_change_taken_as_resolved": "4%"}, "mean coordination number": {"bar": "missed, with an error in a change of 13% (15% among films), against a bar of 10% and 69% for predicting no change", "least_change_taken_as_resolved": "17%"}}}, "atoms_in_the_cell": {"Al": 26, "Ca": 20, "N": 8, "O": 47}, "density_g_per_cm3": 3.083, "youngs_modulus_gpa": 120.014, "mean_coordination": 5.043, "mean_bond_length_angstrom": 2.125, "formation_energy_ev_per_atom": -2.988, "static_dielectric_constant": 11.958, "refractive_index": 1.801, "tauc_gap_ev": 4.621, "bulk_modulus_gpa": 93.003, "shear_modulus_gpa": 46.7, "electronic_dielectric_constant": 3.16, "hse06_gap_between_levels_at_gamma_ev": 3.869, "failures": [], "structure_from_the_learned_potential": {"cubic_cell_side_angstrom": 10.861, "positions_angstrom": {"Al": [[7.545, 9.314, 3.939], [0.96, 0.457, 2.708], [10.376, 2.915, 7.588], [4.619, 3.034, 0.218], [0.362, 0.988, 9.995], [4.48, 8.872, 3.847], [6.223, 3.706, 2.076], [3.208, 6.287, 4.245], [5.579, 5.825, 10.598], [3.164, 8.055, 6.425], [7.642, 3.909, 10.034], [0.304, 8.13, 1.109], [2.524, 0.059, 5.34], [3.914, 5.064, 7.597], [3.018, 7.342, 1.489], [7.658, 1.561, 4.008], [9.215, 5.612, 8.676], [5.33, 0.164, 9.313], [6.805, 1.207, 0.618], [2.755, 10.522, 8.046], [0.639, 5.559, 2.66], [5.664, 5.565, 4.396], [10.438, 3.096, 4.477], [4.773, 1.847, 6.388], [8.418, 0.951, 8.936], [8.979, 8.184, 6.576]], "Ca": [[0.74, 8.313, 4.063], [9.716, 3.015, 1.179], [2.189, 2.927, 1.749], [7.564, 3.525, 6.523], [0.472, 5.856, 6.55], [2.981, 10.282, 0.549], [8.056, 8.933, 9.504], [8.578, 6.266, 4.125], [6.006, 10.212, 6.321], [5.913, 8.634, 1.114], [6.426, 6.428, 7.644], [9.29, 10.334, 1.317], [2.73, 2.46, 8.624], [0.335, 8.618, 9.011], [2.449, 3.455, 5.47], [4.719, 1.153, 3.107], [8.564, 6.604, 0.913], [3.585, 7.592, 9.458], [0.931, 4.956, 10.098], [10.33, 0.309, 6.011]], "N": [[3.671, 9.461, 5.368], [1.832, 7.868, 0.168], [9.204, 4.795, 10.409], [4.371, 0.602, 7.752], [2.214, 6.407, 2.805], [7.115, 2.045, 2.292], [5.121, 1.31, 10.746], [6.161, 4.172, 0.269]], "O": [[0.292, 2.082, 3.255], [4.054, 4.806, 4.662], [4.666, 5.535, 9.115], [9.744, 8.4, 0.08], [2.235, 4.565, 7.518], [5.887, 9.923, 3.692], [9.74, 0.078, 9.712], [8.452, 7.173, 7.951], [0.445, 9.629, 2.104], [0.279, 1.198, 0.882], [4.231, 6.788, 7.037], [6.8, 7.123, 10.392], [7.531, 8.662, 5.622], [6.297, 1.58, 5.393], [9.751, 9.503, 7.366], [7.272, 10.369, 0.501], [10.437, 6.933, 2.306], [9.689, 4.483, 7.318], [7.94, 2.098, 10.264], [4.556, 3.453, 7.052], [7.363, 4.609, 8.464], [7.842, 8.119, 2.716], [6.675, 5.091, 3.026], [4.496, 3.169, 2.064], [2.652, 0.78, 2.323], [7.0, 10.802, 8.546], [3.542, 1.541, 5.097], [2.452, 8.773, 7.881], [2.995, 3.439, 10.545], [8.726, 2.828, 4.613], [4.809, 7.141, 4.107], [8.489, 10.834, 4.021], [3.8, 8.848, 2.217], [10.009, 7.394, 5.416], [0.574, 4.381, 1.405], [9.006, 1.788, 7.52], [4.659, 9.488, 9.907], [4.45, 6.739, 0.692], [1.705, 0.402, 6.864], [0.019, 6.429, 8.669], [1.073, 10.599, 4.391], [0.416, 2.532, 9.069], [6.876, 5.53, 5.629], [0.331, 2.66, 6.026], [1.877, 0.179, 9.533], [0.043, 4.782, 4.178], [2.127, 7.011, 5.46]]}}, "structure_relaxed_by_dft": {"cubic_cell_side_angstrom": 10.844, "positions_angstrom": {"Al": [[7.538, 9.309, 3.931], [0.952, 0.456, 2.699], [10.359, 2.911, 7.577], [4.605, 3.031, 0.223], [0.357, 0.979, 9.986], [4.476, 8.858, 3.836], [6.22, 3.702, 2.076], [3.208, 6.271, 4.233], [5.57, 5.809, 10.579], [3.155, 8.04, 6.413], [7.637, 3.899, 10.014], [0.296, 8.115, 1.113], [2.516, 0.067, 5.327], [3.904, 5.053, 7.585], [3.013, 7.333, 1.479], [7.652, 1.56, 3.998], [9.195, 5.603, 8.661], [5.313, 0.164, 9.295], [6.787, 1.206, 0.614], [2.745, 10.503, 8.035], [0.642, 5.546, 2.655], [5.666, 5.564, 4.392], [10.425, 3.091, 4.472], [4.768, 1.844, 6.371], [8.399, 0.943, 8.914], [8.97, 8.183, 6.572]], "Ca": [[0.741, 8.304, 4.06], [9.709, 3.002, 1.174], [2.188, 2.925, 1.76], [7.562, 3.532, 6.506], [0.471, 5.851, 6.539], [2.973, 10.27, 0.549], [8.057, 8.92, 9.485], [8.571, 6.28, 4.122], [5.989, 10.181, 6.324], [5.9, 8.624, 1.095], [6.413, 6.429, 7.639], [9.264, 10.313, 1.321], [2.723, 2.453, 8.609], [0.341, 8.593, 9.007], [2.434, 3.454, 5.458], [4.71, 1.148, 3.092], [8.537, 6.592, 0.915], [3.571, 7.57, 9.443], [0.92, 4.929, 10.075], [10.326, 0.308, 6.014]], "N": [[3.655, 9.447, 5.352], [1.826, 7.872, 0.163], [9.204, 4.78, 10.394], [4.359, 0.603, 7.736], [2.217, 6.391, 2.789], [7.102, 2.039, 2.284], [5.096, 1.302, 10.737], [6.156, 4.158, 0.266]], "O": [[0.301, 2.084, 3.251], [4.057, 4.796, 4.661], [4.66, 5.52, 9.099], [9.723, 8.377, 0.083], [2.221, 4.553, 7.515], [5.882, 9.913, 3.688], [9.715, 0.077, 9.708], [8.442, 7.166, 7.94], [0.431, 9.611, 2.105], [0.278, 1.181, 0.89], [4.219, 6.774, 7.025], [6.791, 7.109, 10.365], [7.527, 8.659, 5.613], [6.294, 1.58, 5.382], [9.737, 9.498, 7.374], [7.255, 10.353, 0.499], [10.411, 6.912, 2.307], [9.677, 4.481, 7.299], [7.913, 2.088, 10.237], [4.547, 3.444, 7.048], [7.358, 4.608, 8.446], [7.832, 8.111, 2.706], [6.685, 5.083, 3.026], [4.492, 3.168, 2.067], [2.651, 0.775, 2.322], [6.979, 10.779, 8.528], [3.533, 1.546, 5.088], [2.442, 8.756, 7.867], [2.982, 3.435, 10.535], [8.713, 2.829, 4.602], [4.81, 7.132, 4.097], [8.492, 10.82, 3.996], [3.801, 8.839, 2.205], [10.001, 7.396, 5.411], [0.571, 4.366, 1.404], [8.989, 1.788, 7.505], [4.645, 9.467, 9.88], [4.445, 6.727, 0.69], [1.7, 0.408, 6.855], [0.022, 6.418, 8.654], [1.063, 10.584, 4.384], [0.413, 2.52, 9.058], [6.876, 5.537, 5.63], [0.333, 2.653, 6.019], [1.871, 0.174, 9.523], [0.066, 4.773, 4.181], [2.124, 6.994, 5.446]]}}, "run_times": ["melt and quench on the learned potential PET-MAD-S 1.6 (with VASP's single points, to correct its pressure), 6 runs (99 to 103 atoms): 5,976 to 7,716 s each on 4 vCPUs (AMD EPYC).", "r²SCAN+rVV10 relaxation in VASP, 6 runs (99 to 103 atoms): 236 to 576 s each on 16 vCPUs (AMD EPYC, Intel Xeon).", "r²SCAN response to a field in VASP, 4 runs (99 to 103 atoms): 866 to 1,781 s each on 16 vCPUs (AMD EPYC).", "r²SCAN+rVV10 force constants in VASP, 4 runs (99 to 103 atoms): 300 to 834 s each on 16 vCPUs (AMD EPYC).", "r²SCAN+rVV10 elastic constants in VASP, 6 runs (99 to 103 atoms): 644 to 1,561 s each on 16 vCPUs (AMD EPYC, Intel Xeon).", "HSE06 levels in VASP, 4 runs (99 to 103 atoms): 137 to 225 s each on 16 vCPUs (AMD EPYC, Intel Xeon).", "r²SCAN optical spectrum in VASP, 4 runs (99 to 103 atoms): 651 to 808 s each on 16 vCPUs (AMD EPYC, Intel Xeon)."]}